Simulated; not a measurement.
{"formula": "CsNaHg2I6", "space_group": "R-3", "property": "electric field gradients and quadrupole couplings", "method": {"name": "r²SCAN+rVV10", "program": "dft", "known_error": "These runs use's own PAW data, which differ from the ground state's."}, "notes": ["The gradients are for atoms at rest. Vzz is the tensor's principal value of largest size. A coupling is the size of eQVzz/h, for the isotope's tabulated quadrupole moment Q (Stone, IAEA, INDC(NDS)-0833, 2021).", "Spin–orbit coupling is left out, which can move the gradients at and beside Hg and I. In our tests it moved some heavy elements' by next to nothing, and Bi's in Bi₂Se₃ by over half.", "We haven't compared a gradient at Hg with measurement, so the known error doesn't cover it.", "The remaining notes are on the crystal's structure and ground state.", "The gap of a halide in r²SCAN+rVV10 is typically 25 to 35% too narrow, by our tests.", "With spin–orbit coupling a gap in r²SCAN+rVV10 is usually too narrow, so it needn't be nearer the real one than the gap without."], "values": {"sites": {"Cs": {"Vzz_1e21_V_per_m2": -6.38, "asymmetry": 0.0, "isotope": "133Cs", "quadrupole_coupling_size_MHz": 0.529, "highest_NQR_line_MHz": 0.113}, "Na": {"Vzz_1e21_V_per_m2": 0.024, "asymmetry": 0.0, "isotope": "23Na", "quadrupole_coupling_size_MHz": 0.06, "highest_NQR_line_MHz": 0.03}, "Hg": {"Vzz_1e21_V_per_m2": 51.4, "asymmetry": 0.0, "Vzz_axis": "along c", "isotope": "201Hg", "quadrupole_coupling_size_MHz": 481, "highest_NQR_line_MHz": 241}, "I": {"Vzz_1e21_V_per_m2": 55.2, "asymmetry": 0.18, "isotope": "127I", "quadrupole_coupling_size_MHz": 918, "highest_NQR_line_MHz": 274}}}, "structure": {"cell": {"a": 7.83, "c": 27.844}, "sites": [["Cs", "3a", 0, 0, 0], ["Na", "3b", 0, 0, 0.5], ["Hg", "6c", 0, 0, 0.2222], ["I", "18f", 0.0073, 0.3516, 0.7693]], "relaxed_in": "r²SCAN+rVV10", "starting_structure": "a calculated one from the Alexandria database"}, "ground_state": {"method": "r²SCAN+rVV10", "program": "dft", "energy_above_hull_meV_per_atom": 74, "magnetic_order": "none"}, "notes_on_the_results": {"notes": ["The remaining notes are on the crystal's structure and ground state.", "The crystal's relaxation began in space group R3 with 10 atoms in the primitive cell, and ended within 0.03 Å of the higher symmetry of space group R-3."]}, "run_times": {"this_property": ["r²SCAN+rVV10 single point with electric field gradients (10 atoms, 81 k-points): 51 s on 4 vCPUs (Intel Xeon)."]}}